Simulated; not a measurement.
{"formula": "NbNi6Al", "space_group": "P4/mmm", "property": "optical response and colour of a metal", "method": {"name": "r²SCAN", "program": "dft", "known_error": "In our tests on 21 metals, its reflectance near 633 nm missed the measured one by 4 percentage points in the median, but by 19 to 28 in copper, TiN and AuAl₂, and in an earlier test by 38 in VN."}, "notes": ["The spectrum is that of independent particles, without local fields or spin–orbit coupling. The free electrons' damping isn't calculated, but taken as 0.1 eV. The transitions between bands are smeared by 0.1 eV, and their lifetimes, which would smooth peaks and dips, are left out.", "A reflectance is a flat surface's at normal incidence, and the colour is that of its mirror reflection in daylight. They and ε are means over polarisations. The film is free-standing and has that mean ε, and the sunlight is AM1.5G. The sphere is far smaller than the wavelength, and a value for a range is a mean over photon energy.", "The lowest plasmon is taken as the first energy at which ε₁ rises through zero with an ε₂ under 2, or under 5 if that zero is sharp. The strongest peak of energy loss can lie far higher. Over 8 eV ε₁ often grazes zero, so the plasmon can be many eV wide, and another zero could have counted. Its energy hasn't been tested against measurement."], "values": {"unscreened_plasma_energy_of_free_electrons_eV": 2.27, "least_unscreened_plasma_energy_over_polarisations_eV": 2.03, "polarisation_of_plasmon_and_onset": "across c", "lowest_plasmon_eV": 16.56, "interband_onset_eV": null, "reflectance_percent": {"450 nm": 62, "550 nm": 61, "633 nm": 67, "650 nm": 68}, "permittivity_at_633_nm": {"ε1": -9.2, "ε2": 36}, "interband_ε2": {"0.5 eV": 7.4, "0.75 eV": 33, "1 eV": 73, "1.25 eV": 58, "1.5 eV": 50, "2 eV": 34, "3 eV": 18, "5 eV": 7.5}, "plasmonic_quality_−ε1/ε2_at_633_nm": 0.26, "colour_CIELAB": {"L*": 83, "a*": 4, "b*": 1, "C*": 4}, "sunlight_absorbed_by_an_opaque_piece_percent": 36, "daylight_through_a_10_nm_film_percent": 15, "width_of_hyperbolic_range_eV": 0.0, "absorption_of_a_small_sphere_in_water_um2_per_um3": {"400 to 700 nm": 11, "700 to 1350 nm": 2.3}, "mean_interband_ε2_from_800_to_2500_nm": 48}, "structure": {"cell": {"a": 3.598, "c": 7.094}, "sites": [["Nb", "1a", 0, 0, 0], ["Ni", "1c", 0.5, 0.5, 0], ["Ni", "1d", 0.5, 0.5, 0.5], ["Ni", "4i", 0, 0.5, 0.2546], ["Al", "1b", 0, 0, 0.5]], "relaxed_in": "r²SCAN", "starting_structure": "a calculated one, made by putting other elements into a structure from the Materials Project or the Crystallography Open Database and relaxing it with the learned potential PET-OMat"}, "ground_state": {"method": "r²SCAN", "program": "dft", "energy_above_hull_meV_per_atom": 0, "magnetic_order": "none"}, "notes_on_the_results": {"notes": ["The free electrons' plasma energy is 2.27 eV (2.4 across c and 2.0 along c). The plasmon is given for light polarised across c, where the crystal conducts best. That polarisation's ε₁ first rises through zero at 0.30 eV, but with an ε₂ of 25 that is too damped to count as a plasmon. The lowest zero that is sharp, or has little loss, is the plasmon at 16.56 eV.", "Up to 8 eV, the mean ε₂ of the transitions between bands has a local peak of 73 at 1.0 eV. For light polarised across c, the ε₂ of the transitions between bands is already over 1 at 0.3 eV, the lowest energy that is looked at, so no onset is given. A clear window, in which it stays under 1 just above the plasmon, is looked for only where the plasmon lies under 5 eV.", "At 633 nm, depending on the polarisation, it reflects 67% across c and 69% along c, a contrast of 2 points.", "The absorption of a small sphere of it in water has no strong, clear peak between 0.5 and 5 eV, but rises to 71 μm² per μm³ by 5 eV. The sphere's plasmon needs ε₁ near −3.5 and a small ε₂."]}, "run_times": {"this_property": ["r²SCAN single point with independent-particle optics (8 atoms, 648 k-points, 324-point k-mesh for the optics, 130 bands, k·p interpolation between the k-points): 84 s on 4 vCPUs (AMD EPYC)."]}}